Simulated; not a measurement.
{"formula": "V3PN", "space_group": "Cmcm", "property": "optical response and colour of a metal", "method": {"name": "r²SCAN", "program": "dft", "known_error": "In our tests on 21 metals, its reflectance near 633 nm missed the measured one by 4 percentage points in the median, but by 19 to 28 in copper, TiN and AuAl₂, and in an earlier test by 38 in VN."}, "notes": ["The spectrum is that of independent particles, without local fields or spin–orbit coupling. The free electrons' damping isn't calculated, but taken as 0.1 eV. The transitions between bands are smeared by 0.1 eV, and their lifetimes, which would smooth peaks and dips, are left out.", "A reflectance is a flat surface's at normal incidence, and the colour is that of its mirror reflection in daylight. They and ε are means over polarisations. The film is free-standing and has that mean ε, and the sunlight is AM1.5G. The sphere is far smaller than the wavelength, and a value for a range is a mean over photon energy.", "The lowest plasmon is taken as the first energy at which ε₁ rises through zero with an ε₂ under 2, or under 5 if that zero is sharp. The strongest peak of energy loss can lie far higher. Over 8 eV ε₁ often grazes zero, so the plasmon can be many eV wide, and another zero could have counted. Its energy hasn't been tested against measurement."], "values": {"unscreened_plasma_energy_of_free_electrons_eV": 3.63, "least_unscreened_plasma_energy_over_polarisations_eV": 2.92, "polarisation_of_plasmon_and_onset": "along a", "lowest_plasmon_eV": 22.31, "interband_onset_eV": null, "reflectance_percent": {"450 nm": 54, "550 nm": 62, "633 nm": 64, "650 nm": 64}, "permittivity_at_633_nm": {"ε1": -8.1, "ε2": 26}, "interband_ε2": {"0.5 eV": 101, "0.75 eV": 75, "1 eV": 61, "1.25 eV": 35, "1.5 eV": 33, "2 eV": 25, "3 eV": 13, "5 eV": 9.1}, "plasmonic_quality_−ε1/ε2_at_633_nm": 0.31, "colour_CIELAB": {"L*": 83, "a*": 0, "b*": 7, "C*": 7}, "sunlight_absorbed_by_an_opaque_piece_percent": 36, "daylight_through_a_10_nm_film_percent": 21, "width_of_hyperbolic_range_eV": 0.0, "absorption_of_a_small_sphere_in_water_um2_per_um3": {"400 to 700 nm": 15, "700 to 1350 nm": 3.9}, "mean_interband_ε2_from_800_to_2500_nm": 58}, "structure": {"cell": {"a": 3.099, "b": 9.651, "c": 7.338}, "sites": [["V", "4c", 0, 0.0662, 0.25], ["V", "8f", 0, 0.3654, 0.0508], ["P", "4c", 0, 0.748, 0.25], ["N", "4a", 0, 0, 0]], "relaxed_in": "r²SCAN", "starting_structure": "a calculated one from the Materials Project"}, "ground_state": {"method": "r²SCAN", "program": "dft", "energy_above_hull_meV_per_atom": 17, "magnetic_order": "none"}, "notes_on_the_results": {"notes": ["The free electrons' plasma energy is 3.63 eV (3.9 along a, 2.9 along b and 3.9 along c). The plasmon is given for light polarised along a, where the crystal conducts best. That polarisation's ε₁ first rises through zero at 1.28 eV, but with an ε₂ of 34 that is too damped to count as a plasmon. The lowest zero that is sharp, or has little loss, is the plasmon at 22.31 eV. By axis, the lowest plasmons are: none under 8 eV (a zero at 1.28 eV is too damped) along a, none under 8 eV (a zero at 0.32 eV is too damped) along b and 7.39 eV (a zero at 4.43 eV is too damped) along c.", "Up to 8 eV, the mean ε₂ of the transitions between bands has a local peak of 11 at 5.5 eV. For light polarised along a, the ε₂ of the transitions between bands is already over 1 at 0.3 eV, the lowest energy that is looked at, so no onset is given. A clear window, in which it stays under 1 just above the plasmon, is looked for only where the plasmon lies under 5 eV.", "At 633 nm, depending on the polarisation, it reflects 67% along a, 62% along b and 63% along c, a contrast of 5 points.", "Between 0.5 and 5 eV, a small sphere of it in water absorbs with its most prominent peak at 4.37 eV, where its cross-section for each volume is 48 μm² per μm³ and ε is −0.83 + 7.2i for the polarisation that absorbs most. The sphere's plasmon needs ε₁ near −3.5 and a small ε₂.", "From 7.20 eV to 7.83 eV, ε₁ is negative for one polarisation and positive for another, and that is the widest of several such stretches. But to count as hyperbolic it has to be larger in size than ε₂ in both, and no such range is 0.05 eV wide. Within that stretch it comes nearest at 7.70 eV, where ε is 0.36 + 7.7i along a, −1.6 + 7.6i along b and 1.8 + 7.8i along c."]}, "run_times": {"this_property": ["r²SCAN single point with independent-particle optics (10 atoms, 576 k-points, 67 empty bands): 13 min on 4 vCPUs (AMD EPYC)."]}}